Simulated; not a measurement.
{"formula": "Ag2VO2(AsO4)", "space_group": "P-1", "property": "point defect", "of": {"defect": "Si on As's site"}, "method": {"name": "HSE06 supercell at one k-point, with the atoms held where r²SCAN left them after a search in PBEsol, and corrected for its size", "program": "VASP 6.6.1, with our DFT code for the band gap and the permittivities, and pydefect 0.10.1 for the correction"}, "notes": ["Charges from +1 to −1 were calculated, in a supercell of 100 atoms whose images lie 9.8 Å apart. There, at one mean-value k-point, away from Γ, VASP relaxed eight defect structures with PBEsol, and then, with r²SCAN, the best at each charge that the defect held. A relaxation stops, often at its first step in the second functional, once it is predicted to gain under 4 meV more in the first or 8 meV in the second, and that gain is counted. One that runs out of steps may have up to 50 meV left. The size correction (after Kumagai and Oba) uses a static permittivity of 9 to 27 by axis.", "Only the nearest neighbours are listed, so longer bonds may be left out.", "In such a compound of V, HSE06's gap may be too wide as well as too narrow, and the levels' depths err with it.", "The remaining notes are on the crystal's structure and ground state.", "r²SCAN puts Cu's and Ag's filled d levels too high, so such a compound's gap is typically 0.8 to 1.5 eV too narrow, and can close."], "caution": "The crystal's structure or ground state is in some doubt; see the notes after the results.", "structure": {"cell": {"a": 6.424, "b": 6.376, "c": 7.098, "alpha": 92.69, "beta": 115.85, "gamma": 89.47}, "sites": [["Ag", "2i", 0.1098, 0.3851, 0.2106], ["Ag", "2i", 0.3136, 0.5956, 0.6514], ["V", "2i", 0.1196, 0.08, 0.7296], ["As", "2i", 0.3461, 0.8504, 0.1906], ["O", "2i", 0.0022, 0.7952, 0.4999], ["O", "2i", 0.1653, 0.9966, 0.2579], ["O", "2i", 0.2103, 0.2685, 0.9083], ["O", "2i", 0.2259, 0.8114, 0.926], ["O", "2i", 0.3963, 0.6191, 0.3075], ["O", "2i", 0.4075, 0.0053, 0.7201]], "relaxed_in": "r²SCAN", "starting_structure": "a calculated one from the Materials Project"}, "values": {"host_band_gap_eV": 2.91, "stable_charges": [0, -1], "transition_levels": [{"charges": "0/-1", "above_valence_band_eV": 0.52, "below_conduction_band_eV": 2.38}]}, "ground_state": {"method": "r²SCAN", "program": "our DFT code", "energy_above_hull_meV_per_atom": 1, "magnetic_order": "none"}, "notes_on_the_results": {"notes": ["VASP then ran HSE06 on three of the defect's structures and on the perfect cell, with the atoms held. Those are the states that were stable in r²SCAN or might become so, and the hybrid hasn't tested any other charge. The valence-band top is the perfect cell's highest level, moved by r²SCAN's step from its k-point to the true top, and the gap of 2.9 eV is HSE06's by our DFT code.", "As the Fermi level rises through the gap, the defect's charge goes from 0 to −1. (0/−1) lies 0.52 eV above the valence-band top and 2.38 eV below the conduction-band bottom. No positive state was found to be stable in the gap.", "Counting from the valence-band top, the study from r²SCAN's energies, in the same gap, has (0/−1) at 0.93 eV.", "At a charge of −1, it has 4 O at 1.62 to 1.64 Å, where As had 4 O at 1.69 Å. At a charge of 0, with one unpaired electron and 69% of the atoms' spin on two Ag and two O, it has 4 O at 1.64 Å, where As had 4 O at 1.69 Å.", "The remaining notes are on the crystal's structure and ground state.", "The crystal's relaxation moved far from the starting structure."], "on_the_method": {"known_error": "Only two deep acceptors' levels were checked, which were 0.06 and 0.13 eV deeper than measured."}}, "run_times": {"this_property": ["Our DFT code, r²SCAN single point (20 atoms, 36 k-points): 11 s on 4 vCPUs (AMD EPYC).", "Our DFT code, HSE06 single point with band energies (20 atoms, 36 k-points, bands at 8 k-points): 3.4 min on 16 vCPUs (AMD EPYC).", "Our DFT code, r²SCAN single point with band energies (20 atoms, 72 k-points, bands at 4 k-points): 10 s on 16 vCPUs (AMD EPYC).", "Our DFT code, r²SCAN DFPT Γ-point phonons, permittivity and Born charges with their ground state (20 atoms, 72 k-points, further k-points of its own for the field's response): 2.2 min on 16 vCPUs (AMD EPYC).", "Our DFT code, r²SCAN DFPT Γ-point phonons with their ground state (20 atoms, 240 k-points): 4.2 min on 16 vCPUs (AMD EPYC).", "pydefect, finite-size charge corrections, 16 runs: 2 to 4 s each on 4 vCPUs (AMD EPYC), summing to 47 s.", "Its runs, timed or not, include those on the perfect crystal, and the semilocal search for the defect's structures."]}}